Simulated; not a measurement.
{"formula": "Ni3Cr2V(PO4)6", "space_group": "R3", "property": "band gap", "method": {"name": "HSE06, without phonons or spin–orbit coupling", "program": "The DFT code, with its own PAW data", "known_error": "In our tests on 44 magnetic insulators of 3d metals, HSE06 missed the measured gap, mostly an edge of absorption, by 0.7 eV on average, and was usually too wide."}, "notes": ["HSE06 can hold up moments and open a false gap in a compound that is really a metal, as many with one d electron or a mixed valence are.", "The remaining notes are on the crystal's structure and ground state.", "r²SCAN+U can choose the wrong magnetic order, or give one to a crystal that really has none."], "caution": "The crystal's structure or ground state is in some doubt; see the notes after the results.", "values": {"band_gap_eV": 0.56, "gap_type": null, "least_direct_gap_eV": null, "sizes_of_the_largest_moments_within_atomic_spheres_μB": {"Cr": 2.69, "Ni": 2.1, "O": 0.16}}, "structure": {"cell": {"a": 8.517, "c": 19.822}, "sites": [["Ni", "3a", 0, 0, 0], ["Ni", "3a", 0, 0, 0.2152], ["Ni", "3a", 0, 0, 0.4987], ["Cr", "3a", 0, 0, 0.3598], ["Cr", "3a", 0, 0, 0.8559], ["V", "3a", 0, 0, 0.7087], ["P", "9b", -0.0029, 0.7013, 0.1069], ["P", "9b", 0.0346, 0.366, 0.2708], ["O", "9b", -0.0082, 0.7892, 0.1714], ["O", "9b", -0.0004, 0.8352, 0.7812], ["O", "9b", 0.0188, 0.1902, 0.6661], ["O", "9b", 0.0134, 0.1829, 0.292], ["O", "9b", 0.1433, 0.6892, 0.7108], ["O", "9b", 0.1477, 0.4528, 0.2104], ["O", "9b", 0.1639, 0.6762, 0.0944], ["O", "9b", 0.1661, 0.4868, 0.5934]], "relaxed_in": "r²SCAN+U (U = 2.4 eV on Ni, 1 eV on Cr and 1 eV on V)", "starting_structure": "a calculated one from the Materials Project"}, "ground_state": {"method": "r²SCAN+U", "program": "dft", "energy_above_hull_meV_per_atom": 114, "band_gap_eV": 0.0, "magnetic_order": "ferrimagnetic", "kind_of_order_is_decided_in_this_method": false}, "notes_on_the_results": {"notes": ["By itself the majority spin has a gap of 0.56 eV, and the minority spin one of 2.10.", "The band edges were sought over the whole zone, but the least direct gap wasn't.", "HSE06's state is the lowest that the DFT code found in a search among other orbitals, spin states and valences, in the ground state's cell and magnetic order.", "It lies 4.1 meV per atom below the state that HSE06 reaches without a search, which has no gap.", "Its electrons have less symmetry than the structure, which wasn't relaxed in that state.", "A distortion would probably widen the gap.", "The search can miss a lower state, and doesn't try orders of the charges or orbitals that need a larger cell.", "The gap is from a k-mesh of 50 points, and changes by under 1% on one of 147.", "The structure was relaxed as a metal's, since r²SCAN+U leaves it no gap.", "The remaining notes are on the crystal's structure and ground state.", "The magnetic order is undecided, since the lowest states are too close to rank with confidence.", "The ground state's Fermi level lies less than 0.1 eV below a gap of about 1.2 eV, with 1 hole between them for every 36 atoms.", "The crystal comes out as a metal with its U, which suits insulators: a U favours moments, and an order of charges or orbitals that would open a gap can be missed."]}, "run_times": {"this_property": ["HSE06 single point (36 atoms, 50 k-points, spin-polarised): 4.6 min on 16 vCPUs (Intel Xeon).", "HSE06 search for a lower state of the electrons (36 atoms, 50 k-points, spin-polarised): 2.3 h on 16 vCPUs (Intel Xeon).", "HSE06 single point with a search for the band edges (36 atoms, 50 k-points, spin-polarised): 9.3 min on 16 vCPUs (Intel Xeon).", "HSE06 single point with a search for the band edges, on a denser k-mesh (36 atoms, 147 k-points, spin-polarised): 38 min on 16 vCPUs (Intel Xeon).", "Together these used 51 vCPU-hours."]}}